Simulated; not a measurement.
{"formula": "Pd2Au3", "space_group": "Cmcm", "property": "relaxed structure and formation energy", "method": {"name": "r²SCAN", "program": "dft", "known_error": "On alloys and other crystals with few anions or none in our tests, it missed measured formation enthalpies by 0.05 eV per atom and volumes by 1.5% on average. Its competing phases and elements may have used any of our builds. Put on one zero, their energies agreed within 0.13 meV per atom in nine of ten, but about one magnetic run in fifty ended in another state."}, "notes": ["A learned potential took the relaxation's first steps, and DFT finished it. No distortion of lower symmetry was looked for, except any that an order of spins or orbitals brings, so the crystal may be unstable against one.", "The values with spin–orbit coupling rest on a further run, with no atom moved. All the others leave it out.", "The hull is built from a list of measured and predicted phases of these elements, in the same method. Most of those were relaxed by a learned potential and then loosely by DFT, which in a few left the potential's cell as it was.", "In our tests the cohesive energies of 22 transition metals missed by 0.4 eV per atom on average, and a compound carries its elements' errors in proportion.", "The states at the Fermi level are averaged over about 0.1 eV.", "A label such as Au1 counts that element's sites, in the structure's order.", "The formation energy is relative to fcc Pd (ferromagnetic in r²SCAN, unlike the real metal; the moments lower that metal by about 10 meV per Pd atom) and fcc Au."], "values": {"formation_energy_eV_per_atom": -0.096, "energy_above_hull_meV_per_atom": 12, "cohesive_energy_eV_per_atom": 3.79, "band_gap_eV": 0.0, "states_at_fermi_level_per_eV_per_atom": 0.28, "unenhanced_sommerfeld_coefficient_mJ_per_K2_per_mol_of_atoms": 0.65, "density_g_per_cm3": 16.19, "volume_Å3_per_atom": 16.49, "magnetic_order": "none", "formation_energy_with_spin_orbit_eV_per_atom": -0.103, "band_gap_with_spin_orbit_eV": 0.0, "states_at_fermi_level_with_spin_orbit_per_eV_per_atom": 0.29, "dimensions_of_bonding": 3, "is_polar": false, "nearest_neighbours_Å": {"Pd–Au": 2.8}, "neighbours": {"Pd": "9 Au at 2.80 to 2.87 Å and 3 Pd (1 at 2.84 and 2 at 2.93 Å) [anticuboctahedron]", "Au1": "8 Pd (2 at 2.81, 2 at 2.83 and 4 at 2.86 Å) and 4 Au (2 at 2.83 and 2 at 2.95 Å) [anticuboctahedron]", "Au2": "5 Pd at 2.80 to 2.87 Å and 7 Au at 2.83 to 2.95 Å [anticuboctahedron]"}, "lowest_mixture_of_other_formulas": [{"formula": "Pd4Au7", "space_group": "P-1", "share_of_atoms": 0.733, "formation_energy_eV_per_atom": -0.107, "structure_is_by_analogy": true}, {"formula": "PdAu", "space_group": "I4_1/amd", "share_of_atoms": 0.267, "formation_energy_eV_per_atom": -0.111, "structure_is_from": "our own calculations"}], "energy_above_that_mixture_meV_per_atom": 12}, "structure": {"cell": {"a": 14.238, "b": 4.873, "c": 4.753}, "sites": [["Pd", "8g", 0.0997, 0.1763, 0.25], ["Au", "4c", 0, 0.6796, 0.25], ["Au", "8g", 0.1984, 0.6794, 0.25]], "relaxed_in": "r²SCAN", "before_relaxation": {"source": "a calculated one, made by putting other elements into a structure from the Materials Project or the Crystallography Open Database and relaxing it with the learned potential PET-OMat", "space_group": "Cmcm", "cell": {"a": 14.42, "b": 4.9, "c": 4.777}, "sites": [["Pd", "8g", 0.0997, 0.1791, 0.25], ["Au", "4c", 0, 0.6823, 0.25], ["Au", "8g", 0.1984, 0.6824, 0.25]]}}, "notes_on_the_results": {"notes": ["Another structure of this formula, one built by analogy with a form of Pd₂Cu₃, in space group P4/mmm, lies 20 meV per atom above the crystal.", "No lower state came from starting with parallel spins."]}, "run_times": {"relaxation_and_ground_state": ["The learned potential PET-MAD, first guess at the structure, which DFT may not use (10 atoms): 17 s on 4 vCPUs (Intel Xeon).", "r²SCAN single point, 5 runs (10 atoms): from 9 s (75 k-points, spin-polarised) to 23 s (540 k-points) on 4 vCPUs, summing to 76 s.", "r²SCAN relaxation, 2 runs (10 atoms): 44 s (540 k-points, 5 steps) and 45 s (216 k-points, 7 steps) on 4 vCPUs (Intel Xeon).", "r²SCAN single point with band energies (10 atoms, 256 k-points, bands at 245 k-points): 32 s on 4 vCPUs (Intel Xeon 6975P-C).", "r²SCAN single point with density of states (10 atoms, 120 k-points, 960-point k-mesh for the density of states): 40 s on 4 vCPUs (Intel Xeon Platinum 8488C).", "r²SCAN+SOC single point with density of states (10 atoms, 120 k-points, 960-point k-mesh for the density of states): 87 s on 4 vCPUs (Intel Xeon Platinum 8488C).", "Together these used 23 vCPU-minutes."]}}